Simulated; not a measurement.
{"formula": "GdAu2Zn3", "space_group": "P6/mmm", "property": "Mössbauer parameters", "of": {"nucleus": "197Au"}, "method": {"name": "r²SCAN", "program": "dft", "known_error": "Those of linear gold(I) were 11 to 38% too small, and those of square-planar gold(III) up to 1.9 mm/s off, most of all where the measured one is near zero. These runs use the DFT code's usual PAW data, as the ground state did."}, "notes": ["The hyperfine field rests on the calculated magnetic order, leaves out its orbital and dipolar parts, which can be as large, and isn't given as a value. It has hardly been tested at this nucleus, and may be several times off.", "Spin–orbit coupling is left out, which can move the gradients at and beside Gd and Au. In our tests it moved some heavy elements' by next to nothing, and Bi's in Bi₂Se₃ by over half.", "The gradients are those of the magnetic state, whose order, uneven filling of the orbitals or slight distortion can give a site a gradient or an asymmetry that the structure's symmetry forbids.", "The line was fitted to shifts from −1.47 to +2.45 mm/s, so one outside that range may be further off.", "The remaining notes are on the crystal's structure and ground state.", "r²SCAN can choose the wrong magnetic order in a metal."], "caution": "The crystal's structure or ground state is in some doubt; see the notes after the results.", "structure": {"cell": {"a": 5.331, "c": 4.419}, "sites": [["Gd", "1a", 0, 0, 0], ["Au", "2c", "1/3", "2/3", 0], ["Zn", "3g", 0.5, 0, 0.5]], "relaxed_in": "r²SCAN", "starting_structure": "a calculated one from the Open Quantum Materials Database"}, "values": {"sites": {"Au": {"isomer_shift_mm_per_s": null, "quadrupole_splitting_mm_per_s": -1.29, "Vzz_1e21_V_per_m2": -12.2, "asymmetry": 0, "Vzz_axis": "along c", "contact_hyperfine_field_T": null}}}, "ground_state": {"method": "r²SCAN", "program": "dft", "energy_above_hull_meV_per_atom": 0, "magnetic_order": "ferromagnetic", "kind_of_order_is_decided_in_this_method": false}, "notes_on_the_results": {"notes": ["The parameters are for atoms at rest. Velocities are for the γ ray of 77.3 keV. The splitting has the sign of eQVzz, for the ground level's tabulated quadrupole moment Q of +547 mb (Stone, IAEA, INDC(NDS)-0833, 2021).", "At Au the isomer shift comes out as +3.50 mm/s.", "At Au the calculation gives a contact hyperfine field of −48.2 T, counted as positive along the crystal's net spin moment.", "By Löwdin's projections in the DFT code, Au's d orbitals hold 9.68 electrons, and dxy + dx²−y² − (dxz + dyz)/2 − dz² is −0.01, with z along the axis of Vzz. These counts move charge from anions to cations, so they compare only between sites with like neighbours, and to about 0.03 electron. A positive imbalance makes Vzz more positive, but uneven p orbitals, which aren't counted, often outweigh it.", "The isomer shift is against a source in Pt, from the density at the nucleus by a straight line that is fitted to the measured shifts of 12 sites. It misses those by nearly a fifth of their range, so the shift isn't given as a value.", "The remaining notes are on the crystal's structure and ground state.", "The magnetic order is undecided, since the lowest states are too close to rank with confidence."]}, "run_times": {"this_property": ["r²SCAN single point with electric field gradients, 3 runs (6 atoms, 4,864 k-points, spin-polarised): 1.8 to 4.7 min each on 4 vCPUs (Intel Xeon), summing to 8.6 min.", "r²SCAN search for the lowest filling of the orbitals with electric field gradients (6 atoms, 4,864 k-points, spin-polarised): 2.8 min on 4 vCPUs (Intel Xeon).", "r²SCAN single point with electric field gradients on a coarser k-mesh as a check, 3 runs (6 atoms, 2,160 k-points, spin-polarised): 47 s to 2.5 min each on 4 vCPUs (Intel Xeon), summing to 4.8 min.", "r²SCAN search for the lowest filling of the orbitals with electric field gradients on a coarser k-mesh as a check (6 atoms, 2,160 k-points, spin-polarised): 2.2 min on 4 vCPUs (Intel Xeon).", "r²SCAN single point (6 atoms, 1,200 k-points, spin-polarised): 1.8 min on 4 vCPUs (Intel Xeon).", "Together these used 81 vCPU-minutes."]}}